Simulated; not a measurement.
{"formula": "Rh7B3", "space_group": "P6_3mc", "property": "pair of antisites", "of": {"defect": "B and Rh on each other's sites", "ends_as": "another defect, in which an exchanged atom lies far from the site that it was given", "charge": 0}, "method": {"name": "r²SCAN supercell, relaxed in a fixed cell", "program": "dft", "known_error": "It wasn't checked against measurement; in our tests larger cells changed it by up to 0.52 eV, and may change it by more where the two atoms aren't neighbours or leave their sites."}, "notes": ["Two nearby atoms of unlike elements, from among B and Rh, were exchanged in a supercell of 60 atoms that repeats every 8.9 Å, and all atoms were relaxed in the fixed cell.", "An element's sites are numbered in the order in which the structure lists them."], "values": {"energy_to_exchange_two_nearby_atoms_eV": 4.6}, "structure": {"cell": {"a": 7.451, "c": 4.821}, "sites": [["Rh", "2b", "1/3", "2/3", 0], ["Rh", "6c", 0.1228, 0.8772, 0.1496], ["Rh", "6c", 0.4561, 0.5439, 0.5076], ["B", "6c", 0.189, 0.811, 0.7567]], "relaxed_in": "r²SCAN", "starting_structure": "a calculated one from the Materials Project"}, "ground_state": {"method": "r²SCAN", "program": "dft", "energy_above_hull_meV_per_atom": 19, "magnetic_order": "none"}, "notes_on_the_results": {"notes": ["The cheapest pair that stays exchanged is B–Rh1 (4.10 Å), whose exchange takes 4.60 eV.", "The exchanged B ends 1.1 Å from the site that it was given, so the energy is that of what the swap turns into, and not of a plain pair of antisites. The distances that shorten by 0.4 Å or more, to under 3.6 Å, are 3 B–Rh from 2.92 to 2.09 Å, 1 B–Rh from 2.72 to 2.09 Å, 1 B–Rh from 3.05 to 2.59 Å, 2 B–B from 4.10 to 3.21 Å and 2 B–B from 3.94 to 3.27 Å. One B atom moves by 1.1 Å.", "A learned potential (PET-OMat) gave DFT its first guesses, and looked for other minima only for other pairs. Also relaxed: B–Rh2 (3.05 Å), 0.40 eV higher. That comparison is only on the relaxation's coarser k-points. B–Rh2 (2.08 Å), B–Rh3 (2.11 Å), B–Rh1 (2.20 Å), B–Rh2 (2.21 Å), B–Rh1 (3.94 Å) and B–Rh3 (2.69 Å) don't count, since on relaxing one of the two atoms goes back to its own site, or to another site of its element, or a like atom takes the site that it left. But the exchange of B–Rh2 (2.08 Å) then leaves another defect, with an atom of B 2.4 Å from the nearest B site. That takes only about 1.2 eV, on the relaxation's k-points and with no further check, so the crystal may disorder more easily than its swap suggests."]}, "run_times": {"this_property": ["The learned potential PET-OMat, relaxations of a supercell with an antisite pair, 2 runs (60 atoms, 4 defect positions): 26 to 85 s each on 16 vCPUs (AMD EPYC).", "r²SCAN relaxation in a fixed cell, 9 runs (60 atoms, 3×3×3 k-mesh): from 75 s (6 steps) to 14 min (30 steps) on 16 vCPUs (Intel Xeon), summing to 36 min.", "r²SCAN single point, 18 runs: from 45 s (20 atoms, 768 k-points) to 8.7 min (60 atoms, 256 k-points) on 16 vCPUs, summing to 60 min.", "r²SCAN single point (20 atoms, 81 k-points): 16 s on 4 vCPUs (Intel Xeon).", "Together these used 26 vCPU-hours.", "Its runs, timed or not, include those on the perfect crystal."]}}